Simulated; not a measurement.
{"material": "amorphous SiO₂/largely crystalline HfO₂ with an oxide layer of 75% Tb and 25% Ti", "family": "dipole layers between amorphous silica and largely crystalline hafnia", "design": {"dopant": "Ti", "codopant": "Tb", "share": 75}, "added_cations_1e14_per_cm2": {"Tb": 5.44, "Ti": 1.81}, "method": "Learned potentials made this structure. NEP89 quenched the two films, and PET-MAD relaxed them, and then, with every mass set to 25 u, melted the middle of the stack at 5000 K, held it at 3200 K for 4.5 ps, cooled it to 1400 K in 9 ps and then to 100 K, and relaxed it. r²SCAN in our DFT code at 500 eV (PAW, Γ point, dipole correction) then relaxed it for up to 12 steps, towards 0.12 eV/Å. Atoms tagged 0 stayed where the potentials put them, and those tagged 2 moved as one body. The undoped stacks' and crystalline oxides' values were calculated beforehand in our DFT code, with the same PAW files. A threshold shift is the vacuum step of a blank, which is the same stack with a layer of HfO₂, less this stack's. The learned potential is poor for open 4f shells, so it melted Y in place of Tb, and only the DFT relaxation tells the two apart. There Tb is trivalent, with its 4f electrons held in the core, so their levels are left out of the gap.", "check_against_measurements": "This method missed its check: for six elements, differences between mean shifts were 0.32 V off, where 0.25 was allowed and predicting no change gives 0.44. That supports a large change's direction, and not its size. The other quantities are unchecked. No measured shift was compared for Tb. Measured with Ti alone, in other stacks: about +0.25 V for 1 nm of its oxide (Maeng et al., Applied Physics Letters 96, 082905, 2010).", "limits": "There is no silicon channel, gate metal or fixed charge, and the layer was put at the interface by hand. The potentials have no explicit long-range electrostatics. PET-MAD's energies favour large dipoles more than r²SCAN's do, so it probably exaggerates differences between layers. The slab's free faces can set its gap. The melt's height is fixed by an assumed volume for each oxide, which the added thickness mostly repeats.", "note": "This is one small glass. Its step scatters from glass to glass by 0.6 to 1.2 V, depending on the layer, so only the mean of many is a prediction. A state's shares are as our DFT code divides it among the atoms, and another division would give other shares.", "caution": "Some of these results are doubtful; see the notes after them.", "zero_of_the_shifts": "The blank only adds HfO₂ to HfO₂, which should shift nothing, yet its vacuum step lies 0.26 ± 0.05 V from that of the stack with no layer, for an unknown cause. So the zero of these shifts is unsure by about that much, and those from the blank were mostly more negative than the measured ones. This layer's mean shift is negative from the blank and positive from the stack with no layer, so the calculation doesn't show which way it moves a threshold.", "threshold_shift_of_all_cells_V": {"mean": -0.257, "standard_error": 0.068, "cells": 128, "mean_from_the_stack_with_no_layer": 0.008}, "r2SCAN": {"vacuum_step_hafnia_less_silica_eV": -1.282, "slab_gap_eV": 3.548, "highest_filled_state_shares": {"O": 0.95, "Si": 0.0, "Hf": 0.02, "Tb": 0.03, "Ti": 0.0}, "lowest_empty_state_shares": {"O": 0.21, "Si": 0.02, "Hf": 0.0, "Tb": 0.02, "Ti": 0.75}, "threshold_shift_V": -0.717, "largest_force_left_eV_per_angstrom": 0.122, "dopants": {"Tb": {"effective_coordination_number": 4.94, "oxygen_bond_angstrom": 2.26, "share_of_its_oxygens_on_Si": 0.27, "share_of_its_oxygens_on_Hf": 0.59}, "Ti": {"effective_coordination_number": 3.83, "oxygen_bond_angstrom": 1.827, "share_of_its_oxygens_on_Si": 0.5, "share_of_its_oxygens_on_Hf": 0.25}}, "Si_O_Si_bridges": 44, "oxygens_on_one_Si": 8, "O_O_bonds": 0}, "HSE06_on_that_structure": {"vacuum_step_hafnia_less_silica_eV": -1.391, "slab_gap_eV": 4.854}, "structure_from_the_learned_potentials": {"cell_angstrom": [10.5, 10.5, 29.0], "elements": "O O O O Si O O Si O O O Si O O Si O O Si O O O O O O O O O O Si O Si O Si O O Si O Si O O O O Si O Si O O Si O O Si Si Si O O Si O O O O O Si Si O Si Si O Si Si Si O O O O O O O O O O O Hf Hf O Hf Hf O O O O O O O O O O O O O Hf O Hf O Hf O O O Hf O O O O Hf O O O O O Hf O Hf O Hf Hf Hf Hf Hf Hf Hf Hf O O O Hf Hf O O Hf O O O Hf O Hf O O O O O Tb Tb Tb O Tb O Ti O O O O Ti O O Tb Tb", "tags": "101111010100111100110011010010011000100010010101010101110000000101001001112111112221212111222121222222121211122211112212112111112122122222221112111111111111111111111", "positions_angstrom": [[1.586, 1.465, 10.283], [8.316, 8.392, 5.493], [6.232, 4.074, 11.033], [3.064, 1.244, 12.582], [2.236, 4.846, 12.701], [5.098, 6.239, 11.923], [6.318, 6.711, 5.314], [4.828, 4.877, 11.103], [1.421, 1.264, 5.568], [6.559, 2.139, 9.288], [6.534, 1.057, 5.993], [5.37, 5.598, 6.006], [6.153, 0.073, 10.735], [4.37, 5.156, 9.598], [8.359, 8.592, 11.582], [0.891, 5.388, 11.935], [9.181, 1.003, 5.634], [1.27, 0.757, 8.865], [8.312, 10.076, 12.224], [6.259, 0.773, 13.445], [0.269, 9.429, 5.769], [5.67, 9.144, 5.801], [2.757, 6.175, 13.553], [3.201, 7.532, 9.068], [2.613, 5.385, 7.609], [9.708, 7.767, 12.033], [7.86, 4.992, 8.17], [8.038, 2.604, 7.351], [5.82, 7.203, 12.989], [3.978, 0.631, 5.769], [2.709, 4.539, 6.225], [9.491, 6.01, 10.241], [2.474, 8.708, 9.993], [3.137, 3.019, 6.522], [5.168, 0.045, 8.066], [8.206, 8.943, 8.393], [1.3, 9.585, 9.258], [0.126, 0.5, 6.152], [1.202, 4.577, 5.633], [2.591, 0.856, 7.938], [3.47, 4.275, 11.795], [9.595, 8.329, 7.815], [6.825, 8.054, 6.076], [4.661, 8.334, 13.438], [2.78, 1.459, 6.437], [4.202, 1.719, 10.108], [8.992, 4.563, 5.831], [9.924, 6.125, 11.815], [10.44, 6.802, 5.84], [7.271, 5.291, 17.837], [10.389, 5.257, 6.313], [3.047, 0.989, 11.017], [3.793, 6.082, 8.45], [8.962, 5.504, 12.972], [8.794, 3.615, 9.934], [7.024, 0.593, 12.043], [3.939, 5.173, 5.337], [8.042, 10.459, 7.828], [7.034, 8.044, 7.704], [0.086, 0.824, 7.764], [4.993, 6.322, 7.407], [9.786, 8.22, 6.199], [7.77, 4.099, 6.821], [8.232, 8.761, 9.978], [9.235, 4.966, 9.04], [5.482, 0.921, 9.484], [6.305, 4.276, 6.162], [5.329, 0.082, 6.443], [7.345, 3.019, 10.425], [7.97, 1.132, 6.716], [10.423, 5.112, 7.948], [3.408, 9.912, 10.611], [7.187, 3.54, 19.751], [4.677, 1.899, 18.051], [5.778, 7.023, 23.632], [9.863, 5.186, 18.014], [4.694, 5.055, 18.034], [5.274, 3.25, 15.056], [4.67, 6.998, 19.944], [2.174, 1.33, 18.522], [8.541, 1.771, 21.869], [1.821, 8.768, 23.258], [4.407, 0.019, 22.159], [4.632, 3.525, 20.072], [9.654, 3.521, 22.158], [6.009, 5.279, 19.575], [5.819, 5.266, 21.676], [9.823, 3.547, 20.022], [3.809, 0.114, 16.008], [7.176, 7.0, 19.694], [8.22, 7.017, 23.684], [2.968, 0.019, 23.682], [3.292, 5.27, 21.87], [10.424, 8.018, 17.736], [0.527, 7.021, 23.63], [1.802, 3.555, 19.674], [5.778, 3.519, 23.633], [0.57, 8.767, 21.673], [2.968, 3.519, 23.686], [1.82, 5.269, 23.258], [8.219, 0.018, 23.682], [7.073, 8.768, 23.259], [1.932, 6.972, 19.844], [1.821, 1.767, 23.258], [9.847, 7.009, 19.991], [0.569, 5.27, 21.672], [4.987, 8.785, 17.912], [0.714, 8.585, 19.505], [7.216, 0.237, 19.483], [3.291, 1.77, 21.869], [8.543, 8.768, 21.869], [8.54, 5.27, 21.868], [8.632, 6.94, 18.153], [4.678, 0.009, 19.946], [2.162, 5.434, 17.931], [10.321, 10.426, 19.932], [8.219, 3.52, 23.685], [5.819, 1.761, 21.676], [3.439, 7.091, 18.314], [0.568, 1.76, 21.674], [3.293, 3.443, 18.321], [2.404, 8.96, 18.37], [7.071, 1.767, 23.26], [6.254, 8.868, 19.532], [3.651, 0.081, 18.039], [0.761, 5.306, 19.518], [0.537, 1.823, 19.542], [8.58, 3.581, 18.278], [4.406, 3.52, 22.162], [6.008, 1.853, 19.543], [2.968, 7.018, 23.683], [5.819, 8.767, 21.675], [9.711, 1.872, 18.053], [9.657, 0.02, 22.157], [7.071, 5.269, 23.26], [3.291, 8.769, 21.869], [0.528, 3.521, 23.628], [4.406, 7.021, 22.159], [5.779, 0.02, 23.631], [0.527, 0.019, 23.63], [7.804, 8.802, 18.101], [8.261, 0.229, 17.502], [9.558, 10.3, 16.105], [9.657, 7.02, 22.157], [6.263, 6.558, 14.404], [7.287, 2.172, 17.475], [2.786, 3.301, 16.404], [3.887, 6.852, 16.284], [0.177, 5.984, 15.141], [5.25, 9.02, 15.632], [6.998, 2.011, 15.113], [5.844, 5.147, 16.033], [6.784, 0.0, 16.134], [2.164, 5.298, 15.674], [8.065, 4.135, 15.486], [2.766, 7.983, 13.098], [7.069, 7.841, 12.206], [2.065, 7.97, 11.408], [8.494, 7.056, 15.968], [2.044, 3.794, 13.904], [8.932, 5.615, 14.839], [1.728, 8.652, 14.307], [7.698, 2.039, 11.672], [10.372, 8.442, 15.607], [3.434, 2.078, 14.593]]}, "structure_after_r2SCAN": {"cell_angstrom": [10.5, 10.5, 29.0], "elements": "O O O O Si O O Si O O O Si O O Si O O Si O O O O O O O O O O Si O Si O Si O O Si O Si O O O O Si O Si O O Si O O Si Si Si O O Si O O O O O Si Si O Si Si O Si Si Si O O O O O O O O O O O Hf Hf O Hf Hf O O O O O O O O O O O O O Hf O Hf O Hf O O O Hf O O O O Hf O O O O O Hf O Hf O Hf Hf Hf Hf Hf Hf Hf Hf O O O Hf Hf O O Hf O O O Hf O Hf O O O O O Tb Tb Tb O Tb O Ti O O O O Ti O O Tb Tb", "tags": "101111010100111100110011010010011000100010010101010101110000000101001001112111112221212111222121222222121211122211112212112111112122122222221112111111111111111111111", "positions_angstrom": [[1.589, 1.465, 10.269], [8.316, 8.392, 5.493], [6.208, 3.963, 11.039], [3.094, 1.232, 12.495], [2.186, 4.806, 12.527], [5.04, 6.167, 11.757], [6.318, 6.711, 5.314], [4.807, 4.765, 11.017], [1.421, 1.264, 5.568], [6.629, 2.072, 9.309], [6.534, 1.057, 5.993], [5.37, 5.598, 6.006], [6.158, -0.025, 10.665], [4.357, 5.051, 9.514], [8.374, 8.532, 11.531], [0.855, 5.321, 11.726], [9.181, 1.003, 5.634], [1.27, 0.757, 8.865], [8.232, 9.955, 12.301], [6.106, 0.61, 13.349], [0.269, 9.429, 5.769], [5.67, 9.144, 5.801], [2.769, 6.177, 13.254], [3.232, 7.534, 9.032], [2.613, 5.385, 7.609], [9.703, 7.73, 12.072], [7.86, 4.992, 8.17], [8.038, 2.604, 7.351], [5.815, 7.16, 12.742], [3.978, 0.631, 5.769], [2.709, 4.539, 6.225], [9.443, 6.094, 10.161], [2.44, 8.692, 9.912], [3.137, 3.019, 6.522], [5.168, 0.045, 8.066], [8.206, 8.943, 8.393], [1.285, 9.588, 9.196], [0.126, 0.5, 6.152], [1.202, 4.577, 5.633], [2.591, 0.856, 7.938], [3.453, 4.147, 11.707], [9.595, 8.329, 7.815], [6.825, 8.054, 6.076], [4.719, 8.359, 13.08], [2.78, 1.459, 6.437], [4.229, 1.683, 10.064], [8.992, 4.563, 5.831], [9.907, 6.091, 11.726], [10.44, 6.802, 5.84], [7.297, 5.557, 17.271], [10.389, 5.257, 6.313], [3.056, 0.963, 10.953], [3.793, 6.082, 8.45], [8.87, 5.38, 12.742], [8.795, 3.623, 9.978], [6.959, 0.468, 12.001], [3.939, 5.173, 5.337], [8.042, 10.459, 7.828], [7.034, 8.044, 7.704], [0.086, 0.824, 7.764], [4.993, 6.322, 7.407], [9.786, 8.22, 6.199], [7.77, 4.099, 6.821], [8.354, 8.861, 9.966], [9.235, 4.966, 9.04], [5.511, 0.892, 9.458], [6.305, 4.276, 6.162], [5.329, 0.082, 6.443], [7.369, 2.963, 10.46], [7.97, 1.132, 6.716], [10.423, 5.112, 7.948], [3.372, 9.869, 10.586], [7.319, 3.82, 19.188], [4.796, 2.151, 17.574], [5.892, 7.282, 23.112], [9.981, 5.484, 17.465], [4.717, 5.447, 17.761], [5.637, 3.359, 14.464], [4.805, 7.36, 19.477], [2.284, 1.697, 17.927], [8.654, 2.031, 21.349], [1.934, 9.028, 22.738], [4.52, 0.279, 21.639], [4.767, 3.748, 19.574], [9.768, 3.781, 21.639], [6.185, 5.558, 19.1], [5.932, 5.526, 21.156], [9.929, 3.821, 19.467], [3.913, 0.401, 15.571], [7.305, 7.249, 19.211], [8.334, 7.277, 23.164], [3.082, 0.279, 23.162], [3.405, 5.529, 21.35], [10.495, 8.313, 17.18], [0.641, 7.281, 23.11], [1.913, 3.79, 19.289], [5.892, 3.778, 23.114], [0.684, 9.027, 21.153], [3.082, 3.778, 23.166], [1.934, 5.528, 22.738], [8.333, 0.278, 23.162], [7.186, 9.028, 22.739], [2.015, 7.238, 19.327], [1.934, 2.026, 22.738], [9.95, 7.261, 19.465], [0.682, 5.529, 21.152], [5.063, 9.019, 17.376], [0.784, 8.842, 18.968], [7.329, 0.46, 19.058], [3.405, 2.03, 21.35], [8.656, 9.028, 21.349], [8.654, 5.53, 21.348], [8.704, 7.192, 17.639], [4.779, 0.246, 19.434], [2.233, 5.583, 17.561], [10.402, 10.697, 19.368], [8.333, 3.78, 23.166], [5.932, 2.021, 21.156], [3.528, 7.344, 17.87], [0.682, 2.02, 21.154], [3.437, 3.703, 17.974], [2.484, 9.267, 17.924], [7.185, 2.027, 22.74], [6.326, 9.103, 19.024], [3.748, 0.333, 17.583], [0.819, 5.54, 19.039], [0.648, 2.111, 19.021], [8.685, 3.85, 17.624], [4.519, 3.78, 21.642], [6.184, 2.109, 19.015], [3.082, 7.278, 23.164], [5.933, 9.026, 21.156], [9.854, 2.149, 17.511], [9.77, 0.28, 21.637], [7.185, 5.528, 22.74], [3.405, 9.029, 21.349], [0.642, 3.781, 23.108], [4.52, 7.281, 21.639], [5.892, 0.28, 23.112], [0.641, 0.279, 23.11], [7.913, 9.05, 17.641], [8.457, 0.466, 17.124], [9.581, 10.622, 15.555], [9.77, 7.279, 21.637], [6.3, 6.592, 14.154], [7.384, 2.348, 17.064], [3.455, 3.892, 15.941], [3.804, 6.97, 15.85], [0.156, 6.242, 14.578], [5.436, 9.44, 15.083], [7.345, 2.16, 14.697], [5.498, 5.233, 15.669], [6.937, 0.265, 15.811], [2.078, 5.55, 15.374], [8.583, 4.095, 15.388], [2.824, 7.997, 12.85], [7.061, 7.697, 11.884], [1.938, 7.917, 11.251], [8.543, 7.3, 15.51], [1.945, 3.83, 13.768], [8.961, 5.717, 14.586], [1.836, 8.73, 14.046], [7.668, 1.942, 11.726], [10.305, 8.705, 15.021], [3.691, 2.291, 14.294]]}, "notes_on_the_results": {"known_limit": "Where our DFT code holds a lanthanide's 4f shell in the core, it uses pslibrary's PAW files with an added f projector. That projector was set by agreement with VASP, so a repeat in VASP isn't wholly independent. "}, "run_times": ["melt and quench of 2 cells with the learned potential PET-MAD, 64 runs (165 atoms): 2,053 to 5,616 s each on 4 vCPUs (AMD EPYC, Intel Xeon).", "r²SCAN relaxation in our DFT code, 128 runs (165 atoms): 130 to 933 s each on 16 vCPUs (AMD EPYC, Intel Xeon).", "HSE06 single point in our DFT code, 4 runs (165 atoms): 661 to 766 s each on 16 vCPUs (AMD EPYC)."]}